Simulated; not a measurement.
{"formula": "MnSbTe4", "space_group": "C2/m", "property": "plasma frequency and Fermi velocity", "method": {"name": "r²SCAN+rVV10", "program": "The DFT code and BoltzTraP2 26.3.1", "known_error": "In our tests on 28 metals, its plasma frequencies missed the measured ones by 13% in the median and were mostly too high, most of all in the magnets Fe and FeSn, at 1.7 and 2.6 times the measured."}, "notes": ["BoltzTraP2 interpolated the bands from 952 irreducible k-points. The sums over the Fermi surface are at 300 K, without spin–orbit coupling. The plasma frequency is Drude's, unscreened. All electrons are taken to have one mean free path λ, which isn't calculated. Correlations that make electrons heavier are left out.", "These are the figures of the magnetic order that is given, and can change much with that order.", "The remaining notes are on the crystal's structure and ground state.", "r²SCAN+rVV10 can give a metal moments that are too large, or that the real one lacks, and can choose the wrong order."], "structure": {"cell": {"a": 13.778, "b": 4.046, "c": 7.244, "beta": 120.49}, "sites": [["Mn", "2a", 0, 0, 0], ["Sb", "2d", 0, 0.5, 0.5], ["Te", "4i", 0.1412, 0, 0.8335], ["Te", "4i", 0.3699, 0, 0.7279]], "relaxed_in": "r²SCAN+rVV10", "starting_structure": "a calculated one from the Alexandria database"}, "values": {"plasma_frequency_eV": 4.04, "rms_fermi_velocity_1e5_m_per_s": 6.12, "resistivity_times_mean_free_path_1e-16_ohm_m2": 19.7, "lowest_plasma_frequency_eV": 3.68, "highest_plasma_frequency_eV": 4.43, "resistivity_times_mean_free_path_along_best_axis_1e-16_ohm_m2": 16.6, "resistivity_times_mean_free_path_along_worst_axis_1e-16_ohm_m2": 23.2, "spin_polarisation_of_current_percent": 33}, "ground_state": {"method": "r²SCAN+rVV10", "program": "dft", "energy_above_hull_meV_per_atom": 59, "magnetic_order": "ferromagnetic"}, "notes_on_the_results": {"notes": ["The plasma frequency is 4.43 eV at 9° from the normal to the bc plane, 3.97 along b and 3.68 at 9° from c, with a root mean square of 4.04.", "The resistivity times λ is 16.6 × 10⁻¹⁶ Ω m² at 10° from the normal to the bc plane, 20.5 along b and 23.2 at 10° from c, with a harmonic mean of 19.7.", "The mean plasma frequency is 3.29 eV for the majority spin and 2.34 eV for the minority spin, which add in squares. In these sums the two spins have 0.30 and 0.19 states per eV and atom, with root-mean-square velocities of 6.38 and 5.70 × 10⁵ m/s. With one relaxation time, the current's spin polarisation is 33%, in favour of the majority spin."]}, "run_times": {"this_property": ["r²SCAN+rVV10 single point with band energies, 5 runs (6 atoms, 576 k-points, spin-polarised): from 20 s (bands at 137 k-points) to 38 s (bands at 952 k-points) on 16 vCPUs (AMD EPYC), summing to 2.2 min.", "BoltzTraP2, band interpolation and Boltzmann transport, 3 runs (6 atoms, 8 bands): from 7 s (137 irreducible k-points) to 11 s (952 irreducible k-points) on 4 vCPUs, summing to 27 s.", "Together these used 37 vCPU-minutes."]}}